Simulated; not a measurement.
{"formula": "Ti3NbSn2C2", "space_group": "P3m1", "property": "electric field gradients and quadrupole couplings", "method": {"name": "r²SCAN", "program": "dft", "known_error": "In our tests on 74 crystals, 83 quadrupole couplings of various elements lay typically 10% from the measured ones, and within 25% four times in five, though small ones can be far off."}, "notes": ["The gradients are for atoms at rest. Vzz is the tensor's principal value of largest size. A coupling is the size of eQVzz/h, for the isotope's tabulated quadrupole moment Q (Stone, IAEA, INDC(NDS)-0833, 2021). A site's number counts its element's sites in the structure's order.", "Spin–orbit coupling is left out, which can move the gradients at and beside Sn. In our tests it moved some heavy elements' by next to nothing, and Bi's in Bi₂Se₃ by over half."], "structure": {"cell": {"a": 3.17, "c": 13.848}, "sites": [["Ti", "1a", 0, 0, 0], ["Ti", "1a", 0, 0, 0.3343], ["Ti", "1b", "1/3", "2/3", 0.4944], ["Nb", "1b", "1/3", "2/3", 0.8313], ["Sn", "1a", 0, 0, 0.6613], ["Sn", "1b", "1/3", "2/3", 0.167], ["C", "1c", "2/3", "1/3", 0.4142], ["C", "1c", "2/3", "1/3", 0.9215]], "relaxed_in": "r²SCAN", "starting_structure": "a calculated one from the Open Quantum Materials Database"}, "values": {"sites": {"Ti1": {"Vzz_1e21_V_per_m2": 1.79, "asymmetry": 0.0, "isotope": "49Ti", "quadrupole_coupling_size_MHz": 10.7, "highest_NQR_line_MHz": 2.29}, "Ti2": {"Vzz_1e21_V_per_m2": 2.26, "asymmetry": 0.0, "isotope": "49Ti", "quadrupole_coupling_size_MHz": 13.5, "highest_NQR_line_MHz": 2.9}, "Ti3": {"Vzz_1e21_V_per_m2": 2.5, "asymmetry": 0.0, "isotope": "49Ti", "quadrupole_coupling_size_MHz": 14.9, "highest_NQR_line_MHz": 3.2}, "Nb": {"Vzz_1e21_V_per_m2": 2.59, "asymmetry": 0.0, "Vzz_axis": "along c", "isotope": "93Nb", "quadrupole_coupling_size_MHz": 20.0, "highest_NQR_line_MHz": 3.33}, "Sn1": {"Vzz_1e21_V_per_m2": -28.2, "asymmetry": 0.0}, "Sn2": {"Vzz_1e21_V_per_m2": -29.1, "asymmetry": 0.0}, "C1": {"Vzz_1e21_V_per_m2": 0.12, "asymmetry": 0.0}, "C2": {"Vzz_1e21_V_per_m2": 0.11, "asymmetry": 0.0}}}, "ground_state": {"method": "r²SCAN", "program": "dft", "energy_above_hull_meV_per_atom": 0, "magnetic_order": "none"}, "notes_on_the_results": {"notes": ["By Löwdin's projections, Nb's d orbitals hold 4.21 electrons, and dxy + dx²−y² − (dxz + dyz)/2 − dz² is −0.04, with z along the axis of Vzz. These counts move charge from anions to cations, so they compare only between sites with like neighbours, and to about 0.03 electron. A positive imbalance makes Vzz more positive, but uneven p orbitals, which aren't counted, often outweigh it.", "At Ti1, Ti2, Ti3, Sn1, Sn2, C1 and C2, a coarser mesh of k-points may change the gradient by up to a quarter, or by 0.04 × 10²¹ V/m² where it is small."]}, "run_times": {"this_property": ["r²SCAN single point with electric field gradients, 2 runs (8 atoms): 15 s (2,000 k-points) and 33 s (3,528 k-points) on 16 vCPUs (AMD EPYC).", "r²SCAN single point (8 atoms, 972 k-points): 38 s on 4 vCPUs (AMD EPYC).", "Together these used 15 vCPU-minutes."]}}